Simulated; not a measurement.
{"formula": "Ti2Pt2InSb", "space_group": "I-42d", "property": "Seebeck coefficient against doping and temperature", "of": {"carriers": "electrons"}, "method": {"name": "Boltzmann equation at a constant relaxation time, on r²SCAN's bands with spin–orbit coupling", "program": "The DFT code and BoltzTraP2 26.3.1", "known_error": "In our tests on 18 doped crystals with gaps under 1 eV in r²SCAN, it missed 76 measured coefficients by 24 μV/K in the median, and nine in ten by under 100."}, "notes": ["BoltzTraP2 interpolated the bands from 91 k-points that symmetry leaves distinct, and misses further points near the edges by about 2 meV.", "Each mass is that of one parabolic band with as many electrons and the same conductivity or Seebeck coefficient. Those are of the electrons alone, and count the undoped crystal's own among them.", "The values without an axis are for grains of all orientations side by side.", "While one sign of carrier conducts, the coefficient depends on how the relaxation time changes with energy, and not on its length. The second set of values has scattering in proportion to the density of states, which in doped crystals missed measurements by more, nearly always falling short, and sometimes had the wrong sign.", "Doping only moves the Fermi level in the static crystal's bands, which is crude at 10²¹ per cm³. Phonon drag and polarons are left out, and whether the crystal can be so doped or so heated isn't calculated.", "The remaining notes are on the crystal's structure and ground state.", "In an intermetallic compound, boride, carbide or silicide of a transition metal, the gap in r²SCAN can be too wide as well as too narrow.", "With spin–orbit coupling a gap in r²SCAN is usually too narrow, so it needn't be nearer the real one than the gap without."], "caution": "Some of these results are doubtful; see the notes after them.", "values": {"net_doping_per_cm3": [1e+18, 1e+19, 1e+20, 1e+21], "seebeck_coefficient_microvolt_per_K": {"300 K": [-610, -415, -240, -108], "600 K": [-715, -546, -351, -171], "900 K": [5, -392, -405, -217]}, "seebeck_coefficient_with_scattering_by_density_of_states_microvolt_per_K": {"300 K": [-468, -273, -105, -38], "600 K": [-595, -423, -232, -78], "900 K": [90, -278, -306, -128]}, "seebeck_coefficient_by_axis_microvolt_per_K": {"a": {"300 K": [-605, -410, -237, -110], "600 K": [-719, -547, -352, -174], "900 K": [-37, -413, -406, -217]}, "c": {"300 K": [-631, -434, -250, -100], "600 K": [-698, -542, -346, -162], "900 K": [125, -317, -402, -216]}}, "conductivity_over_relaxation_time_1e18_per_ohm_m_s": {"300 K": [0.022, 0.21, 2.0, 15], "600 K": [0.014, 0.13, 1.3, 11], "900 K": [0.087, 0.12, 0.88, 7.8]}, "conductivity_over_relaxation_time_by_axis_1e18_per_ohm_m_s": {"a": {"300 K": [0.026, 0.26, 2.3, 17], "600 K": [0.016, 0.16, 1.5, 13], "900 K": [0.097, 0.14, 1.0, 9.3]}, "c": {"300 K": [0.013, 0.13, 1.3, 9.9], "600 K": [0.0089, 0.085, 0.83, 7.0], "900 K": [0.068, 0.081, 0.55, 4.9]}}, "undoped_seebeck_coefficient_microvolt_per_K": {"600 K": 37, "900 K": 71}, "undoped_seebeck_coefficient_with_scattering_by_density_of_states_microvolt_per_K": {"600 K": 49, "900 K": 145}, "undoped_seebeck_coefficient_by_axis_microvolt_per_K": {"a": {"600 K": -27, "900 K": 30}, "c": {"600 K": 210, "900 K": 186}}, "undoped_conductivity_over_relaxation_time_1e18_per_ohm_m_s": {"600 K": 0.0034, "900 K": 0.088}, "undoped_conductivity_over_relaxation_time_by_axis_1e18_per_ohm_m_s": {"a": {"600 K": 0.0038, "900 K": 0.097}, "c": {"600 K": 0.0027, "900 K": 0.07}}, "undoped_carriers_of_each_sign_per_cm3": {"600 K": 1.2e+17, "900 K": 4.2e+18}, "fermi_level_above_the_conduction_band_bottom_eV": {"300 K": [-0.1, -0.04, 0.02, 0.11], "600 K": [-0.3, -0.18, -0.06, 0.07], "900 K": [-0.42, -0.35, -0.18, 0.01]}, "conductivity_mass_in_electron_masses": {"300 K": [1.3, 1.3, 1.4, 1.9], "600 K": [2.1, 2.1, 2.2, 2.6], "900 K": [3.2, 3.2, 3.2, 3.6]}, "seebeck_mass_in_electron_masses": {"300 K": [2.5, 2.5, 2.9, 3.9], "600 K": [3.5, 3.5, 3.5, 3.7], "900 K": [3.7, 3.7, 3.7, 3.7]}, "highest_power_factor_over_relaxation_time_1e10_W_per_m_K2_s": {"300 K": 18, "600 K": 32, "900 K": 37}, "doping_at_that_power_factor_per_cm3": {"300 K": 7e+20, "600 K": 1e+21, "900 K": 1e+21}, "seebeck_coefficient_at_that_power_factor_microvolt_per_K": {"300 K": -127, "600 K": -171, "900 K": -217}, "gap_of_these_bands_eV": 0.82}, "structure": {"cell": {"a": 6.185, "c": 12.414}, "sites": [["Ti", "8c", 0, 0, 0.245], ["Pt", "8d", 0.2559, 0.25, 0.125], ["In", "4a", 0, 0, 0], ["Sb", "4b", 0, 0, 0.5]], "relaxed_in": "r²SCAN", "starting_structure": "a calculated one from the Open Quantum Materials Database"}, "ground_state": {"method": "r²SCAN", "program": "dft", "energy_above_hull_meV_per_atom": 0, "magnetic_order": "none"}, "notes_on_the_results": {"notes": ["The undoped crystal's own electrons and holes change the coefficient by 10 μV/K or more up to 10¹⁸ per cm³ at 600 K and up to 10¹⁹ at 900 K, and the second set's often at heavier doping and lower temperature too. Those values, of which some even have their sign reversed, hang on the gap, and on giving electrons and holes the same relaxation time.", "The bands have a gap of 0.82 eV, against a gap of 0.92 eV without spin–orbit coupling.", "Within 0.3 eV of their bottom, the conduction bands have minima at Γ (one valley), at the zone-boundary point k = (0, 0, 1) (one valley, shared by 2 bands, 0.03 eV higher) and at Γ (one valley, 0.08 eV higher). Here k is in the reciprocal axes of the conventional cell. Valleys with a barrier of under 15 meV between them count as one.", "The undoped values hang on the gap, and the coefficient above all on the assumption that electrons and holes have the same relaxation time. At 300 K the gap is too wide for the sums to give them.", "The highest power factor is sought among the dopings of 10¹⁷ to 10²¹ per cm³ that give the coefficient the carriers' own sign, and leave the Fermi level within 0.5 eV of the gap. At 600 and 900 K it is still rising at one of those limits."]}, "run_times": {"this_property": ["r²SCAN+SOC single point with band energies, 3 runs (12 atoms, 75 k-points): from 25 s (bands at 22 k-points) to 36 s (bands at 36 k-points) on 16 vCPUs (AMD EPYC), summing to 97 s.", "BoltzTraP2, band interpolation and Boltzmann transport (12 atoms, 40 bands, 91 irreducible k-points): 11 s on 4 vCPUs (AMD EPYC).", "BoltzTraP2, band interpolation and search for valleys (12 atoms, 40 bands, 91 irreducible k-points): 5 s on 4 vCPUs (AMD EPYC).", "Together these used 27 vCPU-minutes."]}}